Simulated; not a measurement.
{"formula": "TiRu3O8", "space_group": "Immm", "property": "dilute substitutional solute", "of": {"solute": "Bi"}, "method": {"name": "r²SCAN supercell, relaxed in a fixed cell and corrected for its strain", "program": "dft", "known_error": "In pure non-magnetic metals, plain r²SCAN missed 22 measured heats of solution by 0.13 eV on average and up to 0.5, 32 changes of volume by 0.6 Å³ and up to 3.8, with transition metals' the worst, and 18 bindings with a vacancy by 0.07 eV and up to 0.2, and all three heats at saturation were 0.3 to 0.7 eV too high; no compound was checked; no magnet was checked in this functional."}, "notes": ["One atom of Bi took the place of one of Ru or Ti or O in an antiferromagnetic supercell of 96 atoms that repeats every 11.0 Å, and the atoms were relaxed in the fixed cell. Each of six unlike sites was calculated.", "No site between the atoms was calculated. Each relaxation kept its starting symmetry, so a lower form with less would have been missed. Zero-point motion and the entropy of vibrations are left out.", "An element's sites are numbered in the order in which the structure lists them.", "The remaining notes are on the crystal's structure and ground state.", "Without a U, r²SCAN can turn an insulating oxide or halide with moments into a metal.", "r²SCAN can give a metal moments that are too large, or that the real one lacks, and can choose the wrong order."], "caution": "The crystal's structure or ground state is in some doubt; see the notes after the results.", "structure": {"cell": {"a": 5.901, "b": 6.562, "c": 6.548}, "sites": [["Ti", "2a", 0, 0, 0], ["Ru", "2b", 0, 0.5, 0.5], ["Ru", "4f", 0.2579, 0.5, 0], ["O", "4g", 0, 0.3082, 0], ["O", "4h", 0, 0.2101, 0.5], ["O", "8m", 0.2402, 0, 0.2002]], "relaxed_in": "r²SCAN", "starting_structure": "an ordered model of a disordered alloy, made by putting other elements into a structure from the Materials Project or the Crystallography Open Database and relaxing it with the learned potential PET-OMat"}, "values": {"replaces": "Ru", "site": ["Ru", "4f", 0.2579, 0.5, 0], "heat_of_solution_from_its_element_eV": -0.36, "chemical_potential_of_the_replaced_atom_for_that_heat_from_its_element_eV": -1.38, "heat_of_solution_at_saturation_eV": 1.42, "change_of_volume_Å3_per_solute_atom": 10.3}, "ground_state": {"method": "r²SCAN", "program": "dft", "energy_above_hull_meV_per_atom": 43, "magnetic_order": "antiferromagnetic", "kind_of_order_is_decided_in_this_method": false}, "notes_on_the_results": {"notes": ["Its heat of solution on Ru2 is −0.36 eV, counted from rhombohedral Bi (space group R-3m), so dissolving it gives off heat. That is for the growth of the host that favours the solute most, with a chemical potential, counted from the element at 0 K, of −1.38 eV for Ru, in equilibrium with O₂ gas at 1000 K and 1 bar and solid TiO₂ from the Materials Project. It would be −0.26 eV on Ti, 0.16 eV on Ru1, 5.08 eV on O3, 5.85 eV on O2 and 6.23 eV on O1, in the growth that favours each. So those differences aren't site preferences. In a growth in which the host is poorest in Ru, the Bi prefers the site of Ru2 to that of Ti by 0.10 eV. In a growth in which the host is poorest in Ti, the Bi prefers the site of Ru2 to that of Ti by 0.10 eV. In a growth in which the host is poorest in O, the Bi prefers the site of Ru2 to that of Ti by 0.10 eV. At saturation the heat on Ru2 is 1.42 eV, with chemical potentials, counted from the elements at 0 K, of −1.79 eV for Bi and −1.38 eV for Ru, in equilibrium with O₂ gas at 1000 K and 1 bar, solid RuO₂ from the Materials Project and solid Bi₂Ti₄O₁₁ from the Materials Project. The higher that is, the less dissolves. The host lies 43 meV per atom above its competing phases, which set the chemical potentials. Its own atoms' are on average that much higher, and one element's may be several times that, which would shift the heats.", "Relaxing moves the nearest atoms: 6 O by 0.09 to 0.22 Å outwards. By the cell's stress and the host's bulk modulus, each atom of Bi would swell the crystal by 10.3 Å³, or 97% of a mean atom's volume. For the fixed cell's strain, 0.06 eV has been taken off its energy there. For so large a misfit, larger cells changed the heats by up to 0.2 eV in our tests. The Bi itself has next to no moment. The cell has a net moment of 2.27 μB.", "With the Bi on O3, a check fails. It changes the moments of atoms over 5.1 Å away by up to 0.5 μB, so the supercell has left the crystal's magnetic state. With the Bi on O1, a check fails. It changes the moments of atoms over 5.1 Å away by up to 0.3 μB, so the supercell has left the crystal's magnetic state. That bears on no value, but does on any figure above for that site or pair.", "The remaining notes are on the crystal's structure and ground state.", "The magnetic order is undecided, since the lowest states are too close to rank with confidence.", "The ground state leaves out spin–orbit coupling, which is strong on Ru, and can change or remove the moments, and with them the order and any gap."]}, "run_times": {"this_property": ["Choice of a supercell: 2 s on 16 vCPUs (AMD EPYC).", "r²SCAN single point, 5 runs (spin-polarised): from 30 s (24 atoms, 768 k-points) to 5.3 min (96 atoms, 192 k-points) on 16 vCPUs (AMD EPYC), summing to 12 min.", "r²SCAN single point, 5 runs (96 atoms, 192 k-points, spin-polarised): 5.4 to 9.9 min each on 32 vCPUs (AMD EPYC), summing to 35 min.", "r²SCAN relaxation in a fixed cell, 12 runs (96 atoms, 16 k-points, spin-polarised): from 91 s (7 steps) to 10 min (22 steps) on 16 vCPUs (AMD EPYC), summing to 41 min.", "Together these used 33 vCPU-hours.", "Its runs, timed or not, include those on the perfect crystal, but not any shared ones behind its elements' energies and its competing phases."]}}